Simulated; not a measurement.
{"formula": "CaO2", "space_group": "Pna2_1", "property": "spontaneous polarisation and its reversal", "method": {"name": "r²SCAN, by the Berry phase along a path from a relaxed non-polar structure, at 0 K", "program": "The DFT code, with our own scripts for that structure, the path, the branch and the barrier", "known_error": "In our tests on 22 ferroelectric phases, the polarisation at 0 K was typically 28% from the one measured at finite temperature and usually too high, by half or more in all five with barriers under 5 meV per atom. At worst it was 6.6 times the measured one in SrBi₂Ta₂O₉ and 3.5 times in Sn₂P₂S₆, or 1.9 and 2.3 times other published values, which we took up only after seeing those misses. No measurement tests the barrier or the field."}, "notes": ["The polarisation is the change from the reference, a non-polar structure halfway to the reversed crystal, on the one branch that the Berry phase follows over 7 points of a path from there to the crystal, which are interpolated and not relaxed. It is the charge that this route carries, and one that moves other atoms, or turns whole molecules, can give another size or the opposite sign.", "The reference was relaxed with its symmetry held, and is given with its own axes, origin and order of sites.", "The reference is the top of the path. Another route could be easier.", "The ideal field comes from the path's steepest slope of the energy against the polarisation, with the whole crystal turning over at once. Real crystals switch at far lower fields, by moving the walls between domains, if they don't break down first.", "The remaining notes are on the crystal's structure and ground state.", "The gap in r²SCAN is typically 20 to 30% too narrow, by our tests."], "caution": "Some of these results are doubtful; see the notes after them.", "values": {"spontaneous_polarisation_μC_per_cm2": 2.4, "switching_barrier_upper_bound_meV_per_atom": 36.2, "polar_well_depth_upper_bound_meV_per_atom": 36.2, "ideal_switching_field_upper_bound_MV_per_cm": 305, "its_components_along_the_axes_μC_per_cm2": {"c": 2.4}, "quanta_between_branches_μC_per_cm2": {"c": 63.6}, "shifts_along_the_polarisation_Å": {"Ca": 0.04, "O1": 0.03, "O2": -0.03}, "reference_band_gap_eV": 3.9, "reference_energy_above_the_crystal_meV_per_atom": 36.2, "reference_structure": {"space_group": "P2/c", "cell": {"a": 6.01, "b": 3.506, "c": 7.064, "beta": 90.33}, "sites": [["Ca", "2a", 0, 0, 0], ["Ca", "2f", 0.5, 0.404, 0.25], ["O", "4g", 0.1109, 0.4985, 0.7041], ["O", "4g", 0.3999, 0.0933, 0.9572]]}}, "structure": {"cell": {"a": 7.035, "b": 3.581, "c": 5.908}, "sites": [["Ca", "4a", 0.1264, 0.1534, 0], ["O", "4a", 0.081, 0.3492, 0.3933], ["O", "4a", 0.1653, 0.1592, 0.5946]], "relaxed_in": "r²SCAN", "starting_structure": "a calculated one from the Open Quantum Materials Database"}, "ground_state": {"method": "r²SCAN", "program": "dft", "energy_above_hull_meV_per_atom": 0, "magnetic_order": "none"}, "notes_on_the_results": {"notes": ["The shifts of the crystal's sites run from the reference to the crystal, and are measured from the mean of the O atoms. The largest shift in any direction is 0.36 Å, of O.", "The path has a gap at every point that was calculated.", "Another reference, in space group Pccn, lies 64.8 meV per atom above the crystal. Its unrelaxed path's barrier is 64.8 meV per atom. It gives the same polarisation.", "Another reference, in space group I4/mmm, lies 77.0 meV per atom above the crystal. Its unrelaxed path's barrier is 77.0 meV per atom. It gives the same polarisation.", "The search went on to far references, which take a large shear, or a shift of over 1.2 Å for some atom or 0.56 Å as a root mean square, but any that DFT was given couldn't be relaxed, or changed too far as it relaxed."]}, "run_times": {"this_property": ["r²SCAN relaxation, 7 runs (12 atoms): from 8 s (72 k-points, 2 steps) to 28 s (54 k-points, 15 steps) on 4 vCPUs (AMD EPYC), summing to 98 s.", "r²SCAN relaxation (12 atoms, 256 k-points, 2 steps): 7 s on 16 vCPUs (AMD EPYC).", "r²SCAN single point, 4 runs: from 7 s (3 atoms, 1,024 k-points) to 19 s (12 atoms, 256 k-points) on 4 vCPUs (AMD EPYC), summing to 52 s.", "r²SCAN single point with band energies (12 atoms, 60 k-points, bands at 129 k-points): 8 s on 16 vCPUs (AMD EPYC).", "r²SCAN single point with band energies, 6 runs: from 5 s (3 atoms, 245 k-points, bands at 16 k-points) to 18 s (12 atoms, 72 k-points, bands at 103 k-points) on 4 vCPUs (AMD EPYC), summing to 59 s.", "r²SCAN single point with Berry-phase polarisation, 19 runs (12 atoms): from 20 s (160 k-points) to 44 s (140 k-points) on 4 vCPUs (AMD EPYC), summing to 9.8 min.", "Together these used 57 vCPU-minutes."]}}